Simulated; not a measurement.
{"reaction": "Nb(NtBu)(OtBu)3 → Nb(NtBu)(OtBu)2 + OtBu", "what": "Loss of OtBu from tris(tert-butoxo)(tert-butylimido)niobium as a radical, in the gas", "ligands": {"NtBu": "tert-butylimido", "OtBu": "tert-butoxo"}, "about": "Each species is calculated as one uncharged molecule in vacuum, in its lowest form found, whatever its form in a real solid, liquid or vapour. Molecules are chosen to fill series, and some have never been made.", "series": ["Loss of OtBu from M(NtBu)(OtBu)3 as a radical, in the gas", "Loss of X from Nb(NtBu)X3 as a radical, in the gas"], "method": {"program": "The DFT code, in Gaussian basis sets, with all electrons and scalar relativity (X2C).", "structures": "Shapes, conformers and spins were searched with the learned potential OrbMol-v2. The lowest few of each spin were then relaxed in PBE0-D3(BJ), which also gave the harmonic vibrations. That used x2c-TZVPPall on C and H, and the energies' basis on other atoms.", "energies": "Single points on those structures, each with a search for lower electronic states, in x2c-TZVPPall (quadruple zeta from K on) with added diffuse functions, and with no counterpoise correction. Open shells are unrestricted, and so is a singlet where that lowers it. Each species has the spin that is lowest in ωB97M-V, which is the main method. ωB97M(2) is a double hybrid. Its second-order term can fail badly for a partly filled d shell, above all in the first row.", "thermal_terms": "An ideal gas at 1 bar, of rigid rotors with PBE0-D3(BJ)'s unscaled harmonic vibrations. The entropy of modes under about 100 cm⁻¹ is damped by Grimme's formula. Only one conformer counts, so entropies and free energies of floppy molecules are rough. All the methods share these terms, and the spin–orbit shift.", "charges_and_bond_orders": "Intrinsic charges and spin populations come from the DFT code's own form of intrinsic atomic orbitals, and bond orders are Wiberg–Mayer indices in similar orbitals.", "spin_orbit_coupling": "Its shift is that of self-consistent two-component PBE0, in a triple-zeta basis with spin–orbit core potentials on heavy atoms. A light degenerate radical has its first-order lowering instead, and a free F, Cl or Br atom has its hydride's shift plus that lowering (an atom's from the DFT code's built-in PBE atom)."}, "check_against_measurements": "This reaction counts as unchecked, as the check had too few cases like it. On 30 measured transition metals' bond enthalpies (nearly all to F, Cl or methyl, and none of them to Zr or Hf), ωB97M-V is off by a mean of 18 kJ/mol (4.8%), and passes the marks that were set beforehand.", "check_of_the_search": "Of 139 random reactions that were searched again, with 2.5 times the effort and other random starts, 0 of 263 species and 2 of 32 saddles came out over 4 kJ/mol lower. The largest fall in a barrier was 41 kJ/mol (13%). The reaction enthalpies moved by a mean of 0.1 kJ/mol (0.04%). That leaves out 1 whose repeat hadn't ended.", "products_less_reactants": {"enthalpy_at_298_K_kJ_per_mol": {"ωB97M-V": 455.2, "PBE0-D3(BJ)": 444.3, "r²SCAN-D4": 442.9, "ωB97M(2)": 462.0}, "agreement": "The 4 values agree on its sign. They span 19 kJ/mol, or 4% of ωB97M-V's.", "its_parts_kJ_per_mol": {"ωB97M-V electronic energy": 465.5, "spin–orbit shift": -0.9, "PBE0-D3(BJ) zero-point energy": -11.1, "heating to 298 K": 1.6}, "PBE0-D3(BJ)_entropy_at_298_K_J_per_mol_K": 225, "ωB97M-V_Gibbs_energy_at_1_bar_kJ_per_mol": {"298 K": 388, "500 K": 340, "700 K": 293}, "D3(BJ)_dispersion's_part_of_PBE0's_value_kJ_per_mol": 30.2}, "the_broken_bond_in_PBE0-D3(BJ)": {"ligand": "OtBu", "distances_Å": {"Nb–O": 1.895}, "bond_order": 0.91, "relaxed_force_constant_N_per_m": 361, "ligand's_intrinsic_charge_e": -0.38, "ligand's_Bader_charge_e": -0.6, "electronic_energy_to_part_the_unrelaxed_fragments_kJ_per_mol": 477, "their_relaxation_afterwards_kJ_per_mol": {"the rest": -18, "the ligand": -5}}, "ceilings_on_the_rate": {"method": "A rough ceiling, as no path was searched: the equilibrium constant, times the rate at which the two products would rejoin if every collision of hard spheres 5 Å across did so, and at most kT/h. A barrier to rejoining, a change of spin or the need to line up makes the real rate lower, perhaps by powers of ten. It's the forward rate alone, in the high-pressure limit, so a small molecule at a reactor's pressure can be far slower, and a surface far faster. The rates aren't checked against measurements, and an error of 10 kJ/mol changes one 8-fold at 300 °C. The methods share their entropies, whose error can be tenfold too, and isn't in the spread.", "200 °C": {"log10_of_the_rate_per_s": {"ωB97M-V": -28.6, "PBE0-D3(BJ)": -27.4, "r²SCAN-D4": -27.2, "ωB97M(2)": -29.3}, "spread_across_methods_in_powers_of_ten": 2.1, "in_ωB97M-V": {"set_by": "the products' parting", "ΔH_kJ_per_mol": 454, "log10_of_the_prefactor_of_exp(−ΔH/RT)_per_s": 21.5}}, "300 °C": {"log10_of_the_rate_per_s": {"ωB97M-V": -19.8, "PBE0-D3(BJ)": -18.8, "r²SCAN-D4": -18.7, "ωB97M(2)": -20.4}, "spread_across_methods_in_powers_of_ten": 1.7, "in_ωB97M-V": {"set_by": "the products' parting", "ΔH_kJ_per_mol": 452, "log10_of_the_prefactor_of_exp(−ΔH/RT)_per_s": 21.5}}, "400 °C": {"log10_of_the_rate_per_s": {"ωB97M-V": -13.6, "PBE0-D3(BJ)": -12.8, "r²SCAN-D4": -12.7, "ωB97M(2)": -14.1}, "spread_across_methods_in_powers_of_ten": 1.5, "in_ωB97M-V": {"set_by": "the products' parting", "ΔH_kJ_per_mol": 451, "log10_of_the_prefactor_of_exp(−ΔH/RT)_per_s": 21.4}}}, "species": [{"species": "Nb(NtBu)(OtBu)3", "name": "tris(tert-butoxo)(tert-butylimido)niobium", "formula": "C16H36NNbO3", "spin": "singlet", "starts_relaxed": {"by the learned potential": 48, "by DFT, until clearly higher": 2}, "in_PBE0-D3(BJ)": {"bonds_to_the_centre": [{"ligand": "NtBu", "count": 1, "distances_Å": {"Nb–N": 1.759}, "bond_order": 1.98, "relaxed_force_constant_N_per_m": 696, "ligand's_intrinsic_charge_e": -0.45}, {"ligand": "OtBu", "count": 3, "distances_Å": {"Nb–O": 1.895}, "bond_order": 0.91, "relaxed_force_constant_N_per_m": 361, "ligand's_intrinsic_charge_e": -0.38}], "angles_degrees": {"N–Nb–O": [110], "O–Nb–O": [109]}, "centre's_charge_e": {"intrinsic": 1.57, "Bader": 2.61}, "dipole_moment_D": 1.4, "highest_filled_level_eV": -6.91, "orbital_gap_eV": 6.62, "zero_point_energy_kJ_per_mol": 1323.0, "entropy_at_298_K_J_per_mol_K": 754, "strongest_harmonic_infrared_bands_[cm⁻¹,km/mol]": [[1023, 1015], [1213, 508], [1326, 194], [3047, 180], [3136, 436]], "atoms_Å": "Nb 0.000 0.000 0.000; C -3.881 0.815 -0.251; C -2.807 0.734 -1.336; C -3.185 -0.346 -2.349; C -2.694 2.084 -2.045; N -1.546 0.404 -0.735; H -3.949 -0.130 0.290; H -3.643 1.603 0.465; H -4.857 1.034 -0.690; H -3.299 -1.312 -1.855; H -2.410 -0.441 -3.112; H -4.128 -0.099 -2.843; H -2.389 2.860 -1.342; H -3.653 2.371 -2.482; H -1.954 2.036 -2.844; C 1.352 2.576 -2.319; C 1.722 1.103 -2.407; C 3.218 0.935 -2.619; C 0.941 0.414 -3.516; O 1.407 0.486 -1.173; H 1.899 3.052 -1.503; H 1.592 3.097 -3.248; H 0.283 2.684 -2.128; H 3.768 1.403 -1.802; H 3.532 1.395 -3.559; H 3.478 -0.124 -2.646; H 1.162 0.861 -4.487; H 1.198 -0.646 -3.555; H -0.130 0.501 -3.328; C -0.698 -3.414 -1.301; C -0.608 -3.094 0.183; C 0.207 -4.149 0.914; C -1.995 -2.966 0.795; O 0.075 -1.864 0.335; H -1.207 -4.366 -1.467; H -1.251 -2.630 -1.822; H 0.302 -3.477 -1.733; H 0.296 -3.891 1.970; H 1.211 -4.209 0.490; H -0.265 -5.130 0.833; H -1.917 -2.714 1.855; H -2.553 -2.174 0.293; H -2.552 -3.899 0.701; C -0.913 3.048 1.821; C -0.458 1.797 2.555; C -1.646 1.057 3.153; C 0.558 2.144 3.633; O 0.190 0.937 1.636; H -0.055 3.558 1.379; H -1.604 2.780 1.020; H -1.416 3.740 2.499; H -2.169 1.680 3.882; H -1.308 0.148 3.653; H -2.350 0.779 2.367; H 0.119 2.807 4.381; H 1.421 2.641 3.189; H 0.902 1.236 4.131"}}, {"species": "Nb(NtBu)(OtBu)2", "name": "bis(tert-butoxo)(tert-butylimido)niobium", "formula": "C12H27NNbO2", "spin": "doublet", "⟨S²⟩_in_ωB97M-V": 0.754, "starts_relaxed": {"by the learned potential": 48, "by DFT, until clearly higher": 2}, "in_PBE0-D3(BJ)": {"bonds_to_the_centre": [{"ligand": "NtBu", "count": 1, "distances_Å": {"Nb–N": 1.755}, "bond_order": 2.05, "relaxed_force_constant_N_per_m": 683, "ligand's_intrinsic_charge_e": -0.43}, {"ligand": "OtBu", "count": 2, "distances_Å": {"Nb–O": 1.893}, "bond_order": 0.94, "relaxed_force_constant_N_per_m": 363, "ligand's_intrinsic_charge_e": -0.38}], "angles_degrees": {"N–Nb–O": [114, 115], "O–Nb–O": [123]}, "centre's_charge_e": {"intrinsic": 1.18, "Bader": 2.06}, "centre's_intrinsic_spin_population": 1.09, "dipole_moment_D": 0.79, "highest_filled_level_eV": -5.09, "orbital_gap_eV": 3.63, "zero_point_energy_kJ_per_mol": 990.8, "entropy_at_298_K_J_per_mol_K": 657, "strongest_harmonic_infrared_bands_[cm⁻¹,km/mol]": [[1028, 594], [1213, 318], [1320, 204], [3045, 149], [3131, 259]], "atoms_Å": "Nb 0.000 0.000 0.000; C -2.937 2.674 0.208; C -2.695 1.382 0.986; C -2.645 1.679 2.484; C -3.810 0.381 0.690; N -1.442 0.811 0.587; H -2.128 3.383 0.391; H -2.979 2.470 -0.863; H -3.880 3.139 0.508; H -1.836 2.377 2.704; H -2.465 0.762 3.047; H -3.586 2.117 2.823; H -3.831 0.141 -0.375; H -4.783 0.789 0.973; H -3.648 -0.544 1.246; C -0.972 0.788 -3.500; C 0.334 1.288 -2.901; C 0.234 2.766 -2.554; C 1.496 1.030 -3.847; O 0.583 0.563 -1.711; H -1.791 0.948 -2.796; H -1.202 1.316 -4.427; H -0.905 -0.280 -3.715; H -0.579 2.929 -1.844; H 0.042 3.364 -3.447; H 1.164 3.110 -2.100; H 1.360 1.570 -4.786; H 2.432 1.358 -3.391; H 1.575 -0.035 -4.066; C 0.787 -3.907 1.485; C -0.331 -2.892 1.301; C -0.888 -2.450 2.645; C -1.437 -3.458 0.422; O 0.221 -1.767 0.643; H 0.419 -4.803 1.989; H 1.196 -4.197 0.516; H 1.591 -3.478 2.084; H -1.655 -1.687 2.499; H -0.094 -2.024 3.262; H -1.330 -3.291 3.182; H -2.217 -2.709 0.275; H -1.037 -3.738 -0.554; H -1.884 -4.341 0.881"}}, {"species": "OtBu", "name": "tert-butoxyl radical", "formula": "C4H9O", "smiles": "CC(C)(C)[O]", "spin": "doublet", "⟨S²⟩_in_ωB97M-V": 0.754}], "run_times": ["search over shapes, conformers and spins, with the learned potential OrbMol-v2, 3 runs (14 to 57 atoms): 17 to 543 s each on 4 vCPUs (Intel Xeon).", "PBE0-D3(BJ) relaxations and vibrations, in the DFT code (57 atoms): 631 s on 32 vCPUs (AMD EPYC).", "single points in four functionals, with PBE0's charges and bond orders, in the DFT code (57 atoms): 248 s on 32 vCPUs (AMD EPYC).", "PBE0-D3(BJ) relaxations and vibrations, in the DFT code (43 atoms): 1,685 s on 16 vCPUs (AMD EPYC).", "single points in four functionals, with PBE0's charges and bond orders, in the DFT code (43 atoms): 657 s on 16 vCPUs (AMD EPYC).", "PBE0-D3(BJ) relaxations and vibrations, in the DFT code (14 atoms): 50 s on 4 vCPUs (AMD EPYC).", "single points in four functionals, with PBE0's charges and bond orders, in the DFT code (14 atoms): 85 s on 4 vCPUs (AMD EPYC).", "PBE0 single points without and with spin–orbit coupling, in the DFT code, 2 runs (43 to 57 atoms): 40 to 399 s each on 16 vCPUs (AMD EPYC).", "PBE0 single points without and with spin–orbit coupling, in the DFT code (14 atoms): 50 s on 4 vCPUs (AMD EPYC).", "PBE0-D3(BJ) single points of the two unrelaxed fragments, in the DFT code (43 atoms): 53 s on 16 vCPUs (AMD EPYC)."]}